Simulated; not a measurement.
{"formula": "Cs2Zn3I8", "space_group": "Cm", "property": "orbital make-up of the electronic states", "method": {"name": "r²SCAN+rVV10, with Löwdin's projections of the states", "program": "our DFT code", "known_error": "In our tests on 61 crystals, our DFT code and VASP agreed within 0.05 eV on a centre and 1 point on a share nine times in ten, but another choice of orbitals often changes a share by 10 to 60% of itself, and typically moves a centre by 0.1 eV, or by 0.3 for an early metal's d and 0.7 for a metal's p."}, "notes": ["Our DFT code projects the states on free atoms' orbitals, made orthogonal by Löwdin's method, and our own script averages over energy, so counts and shares are approximate.", "A shell's centre is the mean energy of the middle 80% of its filled states, over all its element's atoms, and its marks are the means around their 10% and 90% points. Its count includes its share of the bonds, so a formally empty shell has one too.", "In our tests against measurement (in arXiv:1505.05245 and arXiv:2007.11150), r²SCAN put the d states of Zn and Cd 1.6 to 3.2 eV too high.", "Energies are from the valence-band top, and states are counted down to −17 eV. A shell may have gaps between its marks, so its centre is a mean and needn't be a level. Weight in a distant band can pull a mark far out, and the centre too.", "The shares of the highest filled and the lowest empty state are means over any states that are degenerate with them. Those within 0.3 eV can differ, since a flatter band nearby can outweigh that state.", "The empty d shell of Cs isn't projected on, so the other atoms' shares take in part of that weight.", "These states are calculated without spin–orbit coupling, which would split Cs 5p and I 5p.", "The remaining notes are on the crystal's structure and ground state.", "The gap of a halide in r²SCAN+rVV10 is typically 25 to 35% too narrow, by our tests.", "With spin–orbit coupling a gap in r²SCAN+rVV10 is usually too narrow, so it needn't be nearer the real one than the gap without."], "caution": "Some of these results are doubtful; see the notes after them.", "structure": {"cell": {"a": 7.186, "b": 21.189, "c": 7.391, "beta": 109.19}, "sites": [["Cs", "4b", 0, 0.1206, 0], ["Zn", "2a", 0.3167, 0, 0.5974], ["Zn", "4b", 0.3887, 0.1963, 0.6489], ["I", "2a", 0.3912, 0, 0.9593], ["I", "2a", 0.9565, 0, 0.3818], ["I", "4b", 0.503, 0.0979, 0.4966], ["I", "4b", 0.4991, 0.3002, 0.5057], ["I", "4b", 0.5106, 0.1965, 1.0119]], "relaxed_in": "r²SCAN+rVV10", "starting_structure": "a guess, made by putting other elements into another crystal's structure, and relaxing or resizing it with learned potentials"}, "values": {"filled_shells": {"Cs 5p": {"electrons_per_atom": 6.0, "centre_eV": -7.37, "lower_mark_eV": -7.4, "upper_mark_eV": -7.3}, "Zn 3d": {"electrons_per_atom": 10.0, "centre_eV": -6.2, "lower_mark_eV": -6.4, "upper_mark_eV": -6.0}, "I 5p": {"electrons_per_atom": 5.6, "centre_eV": -1.4, "lower_mark_eV": -3.4, "upper_mark_eV": -0.3}}, "shares_within_0.3_eV_of_the_valence_band_top_percent": {"I 5p": 97, "Zn 3d": 1, "the rest": 2}, "shares_within_0.3_eV_of_the_conduction_band_bottom_percent": {"I 5p": 29, "the rest": 71}, "shares_of_the_highest_filled_state_percent": {"I 5p": 97, "Zn 3d": 1, "the rest": 2}, "shares_of_the_lowest_empty_state_percent": {"I 5p": 24, "the rest": 76}}, "ground_state": {"method": "r²SCAN+rVV10", "program": "our DFT code", "energy_above_hull_meV_per_atom": 3, "magnetic_order": "none"}, "notes_on_the_results": {"notes": ["The highest energy at which Cs 5p holds most of the states is −7.26 eV, and the next band begins 0.80 eV above that.", "The rest of the states lies in shells that aren't named, such as most elements' outer s, or in no orbital, as between the atoms. At the conduction-band bottom it is so large that the named shells are a poor description. Most metals' empty p shells aren't projected on, so their neighbours' counts and shares take in part of that weight.", "The remaining notes are on the crystal's structure and ground state.", "The crystal's relaxation moved far from the starting structure."]}, "run_times": {"this_property": ["Our DFT code, r²SCAN+rVV10 single point with density of states (13 atoms, 4×4×4 k-mesh, 648-point k-mesh for the density of states): 3.0 min on 16 vCPUs (Intel Xeon)."]}}